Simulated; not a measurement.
{"formula": "V2Fe2Co", "space_group": "Cmcm", "property": "orbital make-up of the electronic states", "method": {"name": "r²SCAN, with Löwdin's projections of the states", "program": "our DFT code", "known_error": "In our tests on 61 crystals, our DFT code and VASP agreed within 0.05 eV on a centre and 1 point on a share nine times in ten, but another choice of orbitals often changes a share by 10 to 60% of itself, and typically moves a centre by 0.1 eV, or by 0.3 for an early metal's d and 0.7 for a metal's p."}, "notes": ["Our DFT code projects the states on free atoms' orbitals, made orthogonal by Löwdin's method, and our own script averages over energy, so counts and shares are approximate.", "A shell's centre is the mean energy of the middle 80% of its filled states, over all its element's atoms, and its marks are the means around their 10% and 90% points. Its count includes its share of the bonds, so a formally empty shell has one too.", "Energies are from the Fermi level, and states are counted down to −12 eV, or −17 for V 3d. A shell may have gaps between its marks, so its centre is a mean and needn't be a level. Weight in a distant band can pull a mark far out, and the centre too.", "Densities of states are of both spins, and are converged to about 5%, except beside narrow peaks and in dips. Those at the Fermi level are averaged over about 0.1 eV, so beside a steep edge they take in its tail.", "The rest of the states lies in shells that aren't named, such as most elements' outer s, or in no orbital, as between the atoms. Most metals' empty p shells aren't projected on, so their neighbours' counts and shares take in part of that weight.", "The remaining notes are on the crystal's structure and ground state.", "r²SCAN puts the magnetic metals Cr, Fe and Co too low in energy beside many of their compounds, so one that has been made can seem unstable, most of all where that element is among its competing phases.", "r²SCAN can give a metal moments that are too large, or that the real one lacks, and can choose the wrong order."], "values": {"filled_shells": {"V 3d": {"electrons_per_atom": 4.0, "centre_eV": -2.35, "lower_mark_eV": -4.4, "upper_mark_eV": -0.4}, "Fe 3d": {"electrons_per_atom": 6.7, "centre_eV": -2.84, "lower_mark_eV": -4.6, "upper_mark_eV": -1.1}, "Co 3d": {"electrons_per_atom": 7.7, "centre_eV": -3.13, "lower_mark_eV": -4.7, "upper_mark_eV": -1.6}}, "states_at_the_fermi_level_per_eV_per_atom": 0.9, "mean_states_per_eV_per_atom_in_ranges_from_the_fermi_level": {"−1.5 to 0 eV": 0.81, "−0.3 to 0 eV": 0.77, "0 to 0.3 eV": 1.1, "0 to 1.5 eV": 1.32}, "shares_at_the_fermi_level_percent": {"V 3d": 58, "Fe 3d": 24, "Co 3d": 10, "the rest": 9}, "states_at_the_fermi_level_per_eV_per_atom_of_its_element": {"V 3d": 1.3, "Fe 3d": 0.53, "Co 3d": 0.43}}, "structure": {"cell": {"a": 2.904, "b": 20.377, "c": 4.076}, "sites": [["V", "4c", 0, 0.0497, 0.25], ["V", "4c", 0, 0.8478, 0.25], ["Fe", "4c", 0, 0.2491, 0.25], ["Fe", "4c", 0, 0.4478, 0.25], ["Co", "4c", 0, 0.6507, 0.25]], "relaxed_in": "r²SCAN", "starting_structure": "a calculated one from the Alexandria database"}, "ground_state": {"method": "r²SCAN", "program": "our DFT code", "energy_above_hull_meV_per_atom": 103, "magnetic_order": "ferrimagnetic"}, "notes_on_the_results": {"notes": ["Within 1.5 eV of the Fermi level the density of states, per eV and atom and averaged over about 0.1 eV, is highest (1.64) at +0.95 eV. Within 1.5 eV of the Fermi level it is lowest (0.55) at −0.80 eV."]}, "run_times": {"this_property": ["Our DFT code, r²SCAN single point with density of states (10 atoms, 1,296 k-points, 8,464-point k-mesh for the density of states, spin-polarised): 4.4 min on 16 vCPUs (Intel Xeon)."]}}